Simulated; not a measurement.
{"property": "core-level binding energies and their shifts (XPS)", "surface": "amorphous HfO₂ with 6.7 OH per nm²", "species": "AlMe3 (trimethylaluminium), adsorbed whole. Its Al is bonded to 1 O of the surface; 1 of its C is bonded to 1 Hf of the surface. Within the slab 1 Hf–O bond opened and 2 Hf–O bonds formed.", "structure_from": "r²SCAN+rVV10 in our DFT code relaxed it, after a search with a learned potential. It's the lowest structure found in which the adsorbate stays whole, and its reactions, which may lead lower, weren't searched for. In that functional it lies at -1.72 eV from the clean slab and the free adsorbate.", "series": ["Core levels after adsorption of the methylaluminium chlorides on amorphous HfO₂ with 6.7 OH per nm², changing the number of Cl", "Core levels after adsorption of compounds of Al on amorphous HfO₂ with 6.7 OH per nm², changing the ligands", "Core levels after adsorption of the compounds MMe3 on amorphous HfO₂ with 6.7 OH per nm², changing the central atom M", "Core levels after adsorption of AlMe3 on hydroxylated amorphous oxides, changing the oxide", "Core levels after adsorption of AlMe3 on hydroxylated HfO₂, changing its form and face", "Core levels after adsorption of AlMe3 on amorphous HfO₂, changing how the surface is ended"], "slab": "The slab was cut from a glass that the learned potential PET-MAD-S 1.6 quenched from the melt, and that r²SCAN+rVV10 relaxed to zero stress. Its lower part is held, and carries three split water molecules. That potential placed the water, and annealed the slab, and r²SCAN+rVV10 then chose among several forms. Here its cell has 63 O, 28 Hf, 23 H, Al and 3 C in all, on 1.19 nm², which makes 0.84 of the added species per nm². This is one patch of 1.2 nm² of one glass, whose sites differ from each other and from other patches'.", "definition": "A binding energy is the energy that takes one electron out of that atom's core shell, with the other electrons relaxed and the nuclei held, as in the main line of an X-ray photoelectron spectrum (XPS). It counts from the clean face's vacuum level, with the substrate's own lines held where they are on the clean face, as spectra are aligned in practice. A measured spectrum counts from the sample's Fermi level, and so lies several eV lower, so it's the distances between the lines here, the substrate's included, that compare with one. A shift is this line less the other, so that a positive one is a higher binding energy. Its initial-state part is the change in the depth of the shell's Kohn–Sham level without a hole, and its final-state part is the rest, which is negative where the hole is better screened. Satellites, multiplets and vibrations are left out.", "method": "Plane-wave PAW DFT in VASP 6.6.1, in r²SCAN, HSE06 and PBEsol, all on that one structure, with a cutoff of 450 eV, real-space projectors, Gaussian smearing of 0.05 eV, the Γ point, and the Coulomb kernel cut off across the vacuum. The PAW files are O, Hf_sv_GW, H, Al_GW and C. Each energy is the difference of two self-consistent total energies, with and without the hole (ΔSCF). The hole is spherical and has no spin, and the rest of the core is frozen. The runs have no spin. The electron leaves the slab. Our own classical correction turns the thin slab, with a hole in every cell, into a thick solid with one hole. It treats the hole as a charge in a layered dielectric (after Komsa and Pasquarello, Phys. Rev. Lett. 110, 095505, 2013), whose permittivity is the slab's own answer to a field in r²SCAN. With a hole the bands' fillings are held, with few or no empty bands, so VASP's warnings of too few bands and of their order are expected. The energy is minimised until a step gains under 3 meV, or for at most 16 steps (twice, if those still gain over 30), in PBEsol from the ground state's orbitals, and then in each other functional from the last one's. That aims at the state which grows out of the ground state, though where the hole pulls an empty level down, electrons can drift into it. Charges are Bader's, from critic2, and count the hole's own. They're only a rough guide to a shift, since a hole makes its atom's basin swell, and the border between two atoms of one element moves easily. So a species' gain of Bader electrons overstates what the hole draws from the slab, most of all where its atom is bonded to the surface. A bond here is a distance within about 0.4 Å of the sum of two covalent radii.", "scale": "The calculation gives only differences, so each functional is made to match one measured line of each element, which no shift depends on: Al 2p3/2 at 72.7 eV from the Fermi level in aluminium (as given by Preobrajenski et al., 2021), with HSE06 made to match r²SCAN on AlCl3 gas instead; C 1s at 290.84 eV in CH4 gas (as given by Wang and Chong, 2025); Hf 4f7/2 at 14.2 eV from the Fermi level in hafnium (as given by the X-Ray Data Booklet), with HSE06 made to match r²SCAN on HfCl4 gas instead; O 1s at 539.9 eV in H2O gas (as given by Ozaki et al., 2016). ", "known_errors": "Our lab check was on OH, water and small molecules on oxides, half of them on TiO₂. r²SCAN missed 14 measured shifts between two lines of one element in one sample by 0.30 eV on average, or 11% of their mean size (HSE06 by 0.31 eV and PBEsol by 0.29 eV), and by 1.1 at most, and had the right sign in 14 of the 14 of 0.2 eV or more. It missed 4 distances between lines of unlike elements by 0.34 eV on average, or 0.16% (HSE06 by 0.26 eV and PBEsol by 0.53 eV), and by 0.5 at most. That met our own marks. It had no case like this one, with such a species on this sort of substrate, so these values' errors may be larger. A transition metal's own line in a compound is less sure: r²SCAN missed 6 measured shifts of Ti, Cr, Fe and Co between gases by 0.45 eV on average, or 18% (HSE06 by 0.30 eV). The scale of Al and Hf is set in a metallic crystal, and carries over to other materials less well. On such scales r²SCAN's binding energies of gases were off from measurements by -0.1 to +0.1 eV for Sn, -1.2 to -0.3 eV for Ti, -1.1 to -0.3 eV for Cr, +0.3 to +0.4 eV for Fe and +0.2 to +0.9 eV for Co (at most 0.3%), and no other element was tested. A distance between such a line and another element's has that error too, and shifts between like compounds should be surer. On the molecules by which we chose the PAW files, r²SCAN's shifts differed on average from those of all-electron PySCF, whose whole core relaxes, by 0.15 eV for Al (6%; 6 molecules; 0.09 eV in the final-state part alone), 0.05 eV for C (1%; 10 molecules; 0.03 eV in the final-state part alone), 0.04 eV for Hf (2%; 3 molecules; 0.25 eV in the final-state part alone) and 0.03 eV for O (2%; 8 molecules; 0.05 eV in the final-state part alone). In tests on a few insulators and semiconductors, a line moved by 0.03 eV on average and 0.16 at most with the holes twice as far apart, at the same coverage (21 holes, in PBEsol); by 0.03 eV on average and 0.10 at most with a thicker slab (9 holes, in PBEsol); by 0.01 eV on average and 0.08 at most with a finer k-mesh (15 holes, in PBEsol); by 0.03 eV on average and 0.13 at most with a cutoff of 600 eV and exact projectors (9 holes, in r²SCAN). Between our thin slabs of one compound, the distance of the substrate's own lines from each other varies by up to about 0.4 eV (0.7 in SrTiO₃). No shift of a surface species from a free molecule was checked against measurements, and such a one also has the error of the face's vacuum level. The lines are for this coverage, and include the field of the species in the other cells. In three PBEsol tests outside metals, a quarter of the coverage moved a line by 0.14 to 0.37 eV, or 14 to 27% of the species' change to the vacuum level. A line also depends on its structure: bonds 0.02 Å shorter moved one molecule's Hf 4f by 0.22 eV.", "not_calculated": "The lines of 1 further sort of atom in or beside the species.", "substrate": {"about": "Its own lines are of a hole on one atom near the clean slab's middle, which is only 6 Å under its outermost atoms, moved by their initial-state shifts to the mean of that element's atoms there.", "binding_energy_eV": {"Hf 4f7/2": {"r²SCAN": 20.53, "HSE06": 20.5, "PBEsol": 20.19}, "O 1s": {"r²SCAN": 534.35, "HSE06": 534.35, "PBEsol": 534.51}}, "standard_deviation_of_those_atoms'_levels_in_r²SCAN_eV": {"Hf": 0.2, "O": 0.3}, "electronic_permittivity_in_the_slab's_middle_in_r²SCAN": 4.4, "change_of_the_vacuum_level_from_the_clean_face's_in_r²SCAN_eV": 0.56}, "lines": [{"line": "Al 2p3/2", "atom": "Al1", "which_is": "Al in AlMe3, bonded to 3 C, and to O of the surface", "atoms_like_it_with_itself": 1, "bond_lengths_ang": {"C": [1.96, 1.99, 2.07], "surface O": [1.81]}, "height_over_the_clean_face's_outermost_heavy_atom_ang": 1.5, "binding_energy_eV": {"r²SCAN": 77.16, "HSE06": 77.14, "PBEsol": 77.06}, "shifts": [{"from": "free AlMe3's Al bonded to 3 C", "eV": {"r²SCAN": -2.18, "HSE06": -2.16, "PBEsol": -2.26}, "initial-state_part_in_r²SCAN_eV": -0.98, "final-state_part_in_r²SCAN_eV": -1.2}], "in_r²SCAN": {"bader_charge_without_and_with_the_hole_e": [2.33, 2.47], "species'_gain_of_bader_electrons_with_the_hole": 0.17, "correction_for_the_hole's_images_already_included_eV": 3.18}}, {"line": "C 1s", "atom": "C2", "which_is": "C in AlMe3, bonded to 3 H and Al, and to Hf of the surface", "atoms_like_it_with_itself": 1, "bond_lengths_ang": {"H": [1.09, 1.1, 1.1], "Al": [2.07], "surface Hf": [2.71]}, "height_over_the_clean_face's_outermost_heavy_atom_ang": 1.0, "binding_energy_eV": {"r²SCAN": 288.35, "HSE06": 288.43, "PBEsol": 288.4}, "shifts": [{"from": "free AlMe3's C bonded to 3 H and Al", "eV": {"r²SCAN": -1.1, "HSE06": -1.05, "PBEsol": -1.14}, "initial-state_part_in_r²SCAN_eV": 0.15, "final-state_part_in_r²SCAN_eV": -1.25}], "in_r²SCAN": {"bader_charge_without_and_with_the_hole_e": [-0.73, -1.37], "species'_gain_of_bader_electrons_with_the_hole": 0.14, "correction_for_the_hole's_images_already_included_eV": 3.09}}, {"line": "C 1s", "atom": "C3", "which_is": "C in AlMe3, bonded to 3 H and Al", "atoms_like_it_with_itself": 1, "bond_lengths_ang": {"H": [1.09, 1.09, 1.09], "Al": [1.96]}, "height_over_the_clean_face's_outermost_heavy_atom_ang": 3.0, "binding_energy_eV": {"r²SCAN": 287.74, "HSE06": 287.81, "PBEsol": 287.81}, "shifts": [{"from": "free AlMe3's C bonded to 3 H and Al", "eV": {"r²SCAN": -1.71, "HSE06": -1.67, "PBEsol": -1.73}, "initial-state_part_in_r²SCAN_eV": -0.96, "final-state_part_in_r²SCAN_eV": -0.75}], "in_r²SCAN": {"bader_charge_without_and_with_the_hole_e": [-0.7, -1.34], "species'_gain_of_bader_electrons_with_the_hole": 0.08, "correction_for_the_hole's_images_already_included_eV": 3.38}}, {"line": "C 1s", "atom": "C4", "which_is": "C in AlMe3, bonded to 3 H and Al", "atoms_like_it_with_itself": 1, "bond_lengths_ang": {"H": [1.09, 1.1, 1.1], "Al": [1.99]}, "height_over_the_clean_face's_outermost_heavy_atom_ang": 1.6, "binding_energy_eV": {"r²SCAN": 287.97, "HSE06": 288.03, "PBEsol": 288.04}, "shifts": [{"from": "free AlMe3's C bonded to 3 H and Al", "eV": {"r²SCAN": -1.49, "HSE06": -1.45, "PBEsol": -1.51}, "initial-state_part_in_r²SCAN_eV": -0.57, "final-state_part_in_r²SCAN_eV": -0.92}], "in_r²SCAN": {"bader_charge_without_and_with_the_hole_e": [-0.65, -1.33], "species'_gain_of_bader_electrons_with_the_hole": 0.08, "correction_for_the_hole's_images_already_included_eV": 3.21}}, {"line": "Hf 4f7/2", "atom": "Hf5", "which_is": "surface Hf bonded to 6 O, and to C of the species", "atoms_like_it_with_itself": 1, "bond_lengths_ang": {"O": [2.03, 2.07, 2.08, 2.16, 2.17, 2.26], "species C": [2.71]}, "height_over_the_clean_face's_outermost_heavy_atom_ang": -1.4, "binding_energy_eV": {"r²SCAN": 21.39, "HSE06": 21.43, "PBEsol": 20.95}, "shifts": [{"from": "the substrate's own line", "eV": {"r²SCAN": 0.87, "HSE06": 0.93, "PBEsol": 0.76}, "initial-state_part_in_r²SCAN_eV": 0.67, "final-state_part_in_r²SCAN_eV": 0.2}], "in_r²SCAN": {"bader_charge_without_and_with_the_hole_e": [2.65, 2.76], "correction_for_the_hole's_images_already_included_eV": 2.78}}, {"line": "O 1s", "atom": "O6", "which_is": "surface O bonded to H and Hf, and to Al of the species", "atoms_like_it_with_itself": 1, "bond_lengths_ang": {"H": [1.01], "Hf": [2.07], "species Al": [1.81]}, "hydrogen_bonds": ["donated to O, 1.54 Å from the H"], "height_over_the_clean_face's_outermost_heavy_atom_ang": -0.1, "binding_energy_eV": {"r²SCAN": 535.88, "HSE06": 535.88, "PBEsol": 535.88}, "shifts": [{"from": "the substrate's own line", "eV": {"r²SCAN": 1.53, "HSE06": 1.53, "PBEsol": 1.36}, "initial-state_part_in_r²SCAN_eV": 0.4, "final-state_part_in_r²SCAN_eV": 1.13}], "in_r²SCAN": {"bader_charge_without_and_with_the_hole_e": [-1.49, -0.89], "correction_for_the_hole's_images_already_included_eV": 2.94}}, {"line": "O 1s", "atom": "O7", "which_is": "surface O bonded to 3 Hf", "atoms_like_it_with_itself": 1, "bond_lengths_ang": {"Hf": [1.99, 2.08, 2.19]}, "height_over_the_clean_face's_outermost_heavy_atom_ang": -3.9, "binding_energy_eV": {"r²SCAN": 534.28, "HSE06": 534.28, "PBEsol": 534.42}, "shifts": [{"from": "the substrate's own line", "eV": {"r²SCAN": -0.07, "HSE06": -0.07, "PBEsol": -0.09}, "initial-state_part_in_r²SCAN_eV": -0.14, "final-state_part_in_r²SCAN_eV": 0.07}], "in_r²SCAN": {"bader_charge_without_and_with_the_hole_e": [-1.28, -0.78], "correction_for_the_hole's_images_already_included_eV": 2.5}}, {"line": "Hf 4f7/2", "atom": "Hf8", "which_is": "surface Hf bonded to 7 O", "atoms_like_it_with_itself": 1, "bond_lengths_ang": {"O": "1.99 to 2.64"}, "height_over_the_clean_face's_outermost_heavy_atom_ang": -2.5, "binding_energy_eV": {"r²SCAN": 21.15, "HSE06": 21.18, "PBEsol": 20.75}, "shifts": [{"from": "the substrate's own line", "eV": {"r²SCAN": 0.62, "HSE06": 0.68, "PBEsol": 0.56}, "initial-state_part_in_r²SCAN_eV": 0.46, "final-state_part_in_r²SCAN_eV": 0.16}], "in_r²SCAN": {"bader_charge_without_and_with_the_hole_e": [2.66, 2.81], "correction_for_the_hole's_images_already_included_eV": 2.54}}], "agreement_of_the_functionals": {"shifts_whose_sign_they_agree_on": 7, "shifts_whose_sign_they_disagree_on": 0, "other_shifts_within_0.1_eV_of_zero_in_one_or_more": 1, "their_mean_span": "0.10 eV, or 8% of the shifts' mean size"}, "clean_face's_top_atoms'_binding_energies_in_r²SCAN_eV": ["O bonded to H and 2 Hf, 2.6 Å deep: 535.39", "O bonded to H and 2 Hf, 1.3 Å deep: 536.52", "Hf bonded to 6 O, 3.3 Å deep: 20.79", "O bonded to H and Hf, 1.5 Å deep: 535.20", "Hf bonded to 7 O, 3.3 Å deep: 20.74", "O bonded to 3 Hf, 3.4 Å deep: 534.43", "O bonded to 4 Hf, 3.5 Å deep: 533.94", "O bonded to 4 Hf, 3.2 Å deep: 534.44"], "structure": {"about": "In Å, with z along the outward normal. The atoms with lines are numbered, and the rest of the species and the slab's nearest atoms follow.", "cell_ang": [[11.045, 0.0, 0.0], [-0.301, 10.819, 0.0], [0.0, 0.0, 27.0]], "atoms": ["Al1 0.00 0.00 0.00", "C2 -1.37 -1.47 -0.48", "C3 1.09 -0.61 1.51", "C4 -0.94 1.75 0.16", "Hf5 -0.27 -1.04 -2.92", "O6 0.92 -0.04 -1.56", "O7 -0.61 -3.25 -5.34", "Hf8 0.29 -4.45 -4.03", "H 0.51 -0.67 2.44", "H 1.93 0.06 1.71", "H 1.52 -1.61 1.34", "H -1.78 -1.30 0.53", "H -1.05 -2.51 -0.46", "H -2.27 -1.36 -1.10", "H -2.03 1.70 0.00", "H -0.82 2.17 1.16", "H -0.55 2.51 -0.53", "H 1.64 0.57 -1.90", "O 2.03 -4.09 -4.97", "O -1.21 -0.82 -4.70", "O 0.02 -5.92 -5.42", "H -1.58 1.25 -1.95", "H -2.02 -3.10 -2.17", "O 1.33 -0.45 -4.11", "Hf -2.56 -2.69 -4.91", "O 0.90 -2.85 -2.70", "O -1.56 0.69 -2.73", "Hf -0.41 -2.06 -7.17", "O -1.05 -6.03 -3.28", "O -1.57 -2.90 -2.99", "O 1.99 -5.88 -3.25", "O 2.67 1.36 -2.73", "H 1.18 -0.90 -5.01", "O -2.39 -1.93 -6.83", "H 1.85 -2.68 -2.68", "O -0.17 -3.93 -7.92", "O 1.35 -1.65 -6.38", "O -2.92 -4.79 -4.89", "H -1.68 -5.94 -2.56", "H 1.75 -6.70 -2.82", "H 3.37 1.82 -2.25"]}, "run_times": ["the ground state of a slab in VASP, in PBEsol and then r²SCAN and then HSE06, with its answer to a field (118 atoms): 2,649 s on 16 vCPUs (Intel Xeon).", "a core hole of a slab in VASP, in PBEsol and then r²SCAN and then HSE06, 8 runs (118 atoms): 1,335 to 2,177 s each on 16 vCPUs (AMD EPYC)."]}